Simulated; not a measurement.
{"formula": "SrZn2Si2", "space_group": "I4/mmm", "property": "relaxed structure and formation energy", "method": {"name": "r²SCAN", "program": "dft", "known_error": "On alloys and other crystals with few anions or none in our tests, it missed measured formation enthalpies by 0.05 eV per atom and volumes by 1.5% on average. Its competing phases and elements may have used one too. Put on one zero, their energies agreed within 0.13 meV per atom in nine of ten, but about one magnetic run in fifty ended in another state."}, "notes": ["A learned potential took the relaxation's first steps, and DFT finished it. No distortion of lower symmetry was looked for, except any that an order of spins or orbitals brings, so the crystal may be unstable against one.", "The hull is built from a list of measured and predicted phases of these elements, in the same method. Most of those were relaxed by a learned potential and then loosely by DFT, which in a few left the potential's cell as it was.", "The states at the Fermi level are averaged over about 0.1 eV.", "The formation energy is relative to fcc Sr (ferromagnetic in r²SCAN, unlike the real metal; the moments lower that metal by about 8 meV per Sr atom), hcp Zn and diamond Si."], "caution": "Some of these results are doubtful; see the notes after them.", "values": {"formation_energy_eV_per_atom": -0.361, "energy_above_hull_meV_per_atom": 0, "cohesive_energy_eV_per_atom": 3.18, "band_gap_eV": 0.0, "states_at_fermi_level_per_eV_per_atom": 0.16, "unenhanced_sommerfeld_coefficient_mJ_per_K2_per_mol_of_atoms": 0.37, "density_g_per_cm3": 4.8, "volume_Å3_per_atom": 19.01, "magnetic_order": "none", "dimensions_of_bonding": 3, "is_polar": false, "nearest_neighbours_Å": {"Si–Si": 2.39, "Zn–Si": 2.55, "Sr–Si": 3.29}, "neighbours": {"Sr": "8 Si at 3.29 Å and 8 Zn at 3.34 Å [2 more Si at 3.88 Å]", "Zn": "4 Si at 2.55 Å, 4 Zn at 3.06 Å and 4 Sr at 3.34 Å", "Si": "1 Si at 2.39 Å, 4 Zn at 2.55 Å and 4 Sr at 3.29 Å [1 more Sr at 3.88 Å]"}, "lowest_mixture_of_other_formulas": [{"formula": "Sr2Zn5Si3", "space_group": "P4mm", "share_of_atoms": 0.727, "formation_energy_eV_per_atom": -0.359, "structure_is_from": "the Materials Project"}, {"formula": "Sr3Zn2Si4", "space_group": "C2/m", "share_of_atoms": 0.164, "formation_energy_eV_per_atom": -0.518, "structure_is_from": "Alexandria"}, {"formula": "Si", "share_of_atoms": 0.109}], "energy_above_that_mixture_meV_per_atom": -15}, "structure": {"cell": {"a": 4.327, "c": 10.152}, "sites": [["Sr", "2a", 0, 0, 0], ["Zn", "4d", 0, 0.5, 0.25], ["Si", "4e", 0, 0, 0.3821]], "relaxed_in": "r²SCAN", "before_relaxation": {"source": "a calculated one from the Alexandria database", "space_group": "I4/mmm", "cell": {"a": 4.352, "c": 10.269}, "sites": [["Sr", "2a", 0, 0, 0], ["Zn", "4d", 0, 0.5, 0.25], ["Si", "4e", 0, 0, 0.3827]]}}, "notes_on_the_results": {"notes": ["Learned potentials relaxed some other structures of this formula and put them higher, and DFT didn't calculate them, so one may still be lower. The nearest is in space group P2_1/m, and is estimated to lie about 40 meV per atom higher.", "The relaxed crystal is itself among the listed phases, one built by analogy with a form of SrZn₂Ge₂.", "No lower state came from starting with parallel spins.", "Its electrons could fill whole bands, but these overlap the next by at least 1.23 eV."]}, "run_times": {"relaxation_and_ground_state": ["The learned potential PET-MAD, first guess at the structure, which DFT may not use (5 atoms): 12 s on 4 vCPUs (AMD EPYC).", "r²SCAN single point, 5 runs (5 atoms): from 4 s (400 k-points, light settings) to 11 s (972 k-points) on 4 vCPUs (AMD EPYC), summing to 39 s.", "r²SCAN relaxation, 2 runs (5 atoms): 10 s (400 k-points, 5 steps) and 12 s (972 k-points, 3 steps) on 4 vCPUs (AMD EPYC).", "r²SCAN single point with band energies (5 atoms, 512 k-points, bands at 199 k-points): 12 s on 4 vCPUs (AMD EPYC).", "Together these used 5.7 vCPU-minutes."]}}